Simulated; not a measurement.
{"formula": "Ca2MnSi2", "space_group": "C2/m", "property": "magnetic ground state among collinear orders", "method": {"name": "r²SCAN", "program": "dft", "known_error": "On metals of V to Ni other than oxides and halides in our tests, it told rightly whether a magnet has a net moment or is an antiferromagnet in 82 of 96, made strong magnets' net moments 14% too large on average, and gave moments to 13 of 22 that have no magnetic order. Its competing phases and elements may have used any of our builds. Put on one zero, their energies agreed within 0.13 meV per atom in nine of ten, but about one magnetic run in fifty ended in another state."}, "notes": ["The moments are spins alone, and a site's is that within a sphere whose radius is about 0.4 of its atom's shortest bond.", "A label such as Si2 counts that element's sites, in the structure's order.", "Plain r²SCAN's moments in the antiferromagnetic metals that we tested were about right where the measured ones are large, but 1 to 2 μB too high where those are about 2 μB or less. Plain r²SCAN also gives moments, small or large, to many metals that have no magnetic order."], "caution": "Some of these results are doubtful; see the notes after them.", "values": {"magnetic_order": "antiferromagnetic", "kind_of_order_is_decided_in_this_method": true, "net_moment_μB_per_formula_unit": 0.0, "site_moments_μB": {"Mn": [3.73, -3.73], "Si2": [0.03, -0.03]}, "list_of_orders": [{"order": "the ground state's order (spins opposed in all of the Mn–Mn pairs at 3.24 Å, all at 5.32 Å, none at 6.86 Å and all at 6.88 Å)", "energy_meV_per_magnetic_atom": -88}, {"order": "spins opposed in all of the Mn–Mn pairs at 3.24 Å, all at 5.32 Å, all at 6.86 Å and all at 6.88 Å", "energy_meV_per_magnetic_atom": -79}, {"order": "spins opposed in all of the Mn–Mn pairs at 3.24 Å, none at 5.32 Å, none at 6.86 Å and none at 6.88 Å", "energy_meV_per_magnetic_atom": -72}, {"order": "spins opposed in all of the Mn–Mn pairs at 3.24 Å, none at 5.32 Å, all at 6.86 Å and none at 6.88 Å", "energy_meV_per_magnetic_atom": -56}, {"order": "parallel spins", "energy_meV_per_magnetic_atom": 0}]}, "structure": {"cell": {"a": 10.913, "b": 4.386, "c": 10.382, "beta": 119.67}, "sites": [["Ca", "4i", 0.007, 0, 0.1803], ["Ca", "4i", 0.1851, 0, 0.6063], ["Mn", "4i", 0.2776, 0, 0.1244], ["Si", "4i", 0.3683, 0, 0.9433], ["Si", "4i", 0.4927, 0, 0.6153]], "relaxed_in": "r²SCAN", "starting_structure": "a calculated one from the Alexandria database"}, "ground_state": {"method": "r²SCAN", "program": "dft", "energy_above_hull_meV_per_atom": 50}, "notes_on_the_results": {"notes": ["By their coarse meshes of k-points, the list's energies can be several meV off.", "Spins are opposed in all of the Mn–Mn pairs at 3.21 Å and in none at 4.39 Å. The spins form (001) layers 2.2 to 6.8 Å apart, two up and two down.", "This is the lowest state found from 12 collinear starts. The list's distances and energies, per Mn, are from rougher runs with fewer k-points, on the structure relaxed from parallel spins. With the two compared states relaxed and with the full k-points, this state lies 104 meV per Mn below parallel spins. The list leaves out further states, from −4.6 up."]}}